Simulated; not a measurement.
{"formula": "Sr2Pd4Ga3", "space_group": "Cmce", "property": "plasma frequency and Fermi velocity", "method": {"name": "r²SCAN", "program": "The DFT code and BoltzTraP2 26.3.1", "known_error": "In our tests on 28 metals, its plasma frequencies missed the measured ones by 13% in the median and were mostly too high, most of all in the magnets Fe and FeSn, at 1.7 and 2.6 times the measured."}, "notes": ["BoltzTraP2 interpolated the bands from 770 irreducible k-points. The sums over the Fermi surface are at 300 K, without spin–orbit coupling. The plasma frequency is Drude's, unscreened. All electrons are taken to have one mean free path λ, which isn't calculated. Correlations that make electrons heavier are left out."], "values": {"plasma_frequency_eV": 3.38, "rms_fermi_velocity_1e5_m_per_s": 4.62, "resistivity_times_mean_free_path_1e-16_ohm_m2": 21.4, "lowest_plasma_frequency_eV": 2.91, "highest_plasma_frequency_eV": 3.83, "resistivity_times_mean_free_path_along_best_axis_1e-16_ohm_m2": 16.8, "resistivity_times_mean_free_path_along_worst_axis_1e-16_ohm_m2": 27.8}, "structure": {"cell": {"a": 5.747, "b": 15.759, "c": 7.649}, "sites": [["Sr", "8f", 0, 0.1079, 0.4127], ["Pd", "8e", 0.25, 0.4346, 0.25], ["Pd", "8f", 0, 0.186, 0.0157], ["Ga", "4a", 0, 0, 0], ["Ga", "8e", 0.25, 0.2718, 0.25]], "relaxed_in": "r²SCAN", "starting_structure": "a calculated one from the Alexandria database"}, "ground_state": {"method": "r²SCAN", "program": "dft", "energy_above_hull_meV_per_atom": 62, "magnetic_order": "none"}, "notes_on_the_results": {"notes": ["The plasma frequency is 3.83 eV along c, 3.34 along a and 2.91 along b, with a root mean square of 3.38. On their own k-mesh, these sums have 0.39 states per eV and atom at the Fermi level.", "The resistivity times λ is 16.8 × 10⁻¹⁶ Ω m² along c, 22.3 along a and 27.8 along b, with a harmonic mean of 21.4."]}, "run_times": {"this_property": ["r²SCAN single point with band energies, 7 runs (18 atoms, 144 k-points): from 20 s (bands at 50 k-points) to 2.7 min (bands at 320 k-points) on 16 vCPUs, summing to 7.5 min.", "BoltzTraP2, band interpolation and Boltzmann transport, 4 runs (18 atoms, 7 bands): from 3 s (50 irreducible k-points) to 7 s (770 irreducible k-points) on 4 vCPUs (AMD EPYC), summing to 17 s.", "Together these used 2.0 vCPU-hours."]}}